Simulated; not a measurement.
{"formula": "BiNiTeO6", "space_group": "P-31c", "property": "magnetic ground state among collinear orders", "method": {"name": "r²SCAN", "program": "dft", "known_error": "On insulators without a U in our tests, it told rightly whether a magnet has a net moment or is an antiferromagnet in 124 of 135, missed measured ordered moments by 0.4 μB on average, and gave an order to 9 of 22 that really have none. Its competing phases and elements may have used any of our builds. Put on one zero, their energies agreed within 0.13 meV per atom in nine of ten, but about one magnetic run in fifty ended in another state."}, "notes": ["The moments are spins alone, and a site's is that within a sphere whose radius is about 0.4 of its atom's shortest bond.", "The values with spin–orbit coupling rest on a further run, with no atom moved and the spins started along c. All the others leave it out."], "caution": "Some of these results are doubtful; see the notes after them.", "values": {"magnetic_order": "antiferromagnetic", "kind_of_order_is_decided_in_this_method": false, "net_moment_μB_per_formula_unit": 0.0, "site_moments_μB": {"Ni": [0.89, -0.89], "O": [0.07, -0.07, 0.0]}, "with_spin_orbit": {"sizes_of_spin_moments_μB": {"Ni": 0.89}}, "without_it_on_the_same_k_points": {"sizes_of_spin_moments_μB": {"Ni": 0.89}}, "list_of_orders_from_another_structure_or_filling": [{"order": "the ground state's order (spins opposed in none of the Ni–Ni pairs at 5.07 Å and all at 5.77 Å)", "energy_meV_per_magnetic_atom": -0.4}, {"order": "parallel spins", "energy_meV_per_magnetic_atom": 0}, {"order": "spins opposed in all of the Ni–Ni pairs at 5.07 Å and all at 5.77 Å", "energy_meV_per_magnetic_atom": 8.0}, {"order": "spins opposed in half of the Ni–Ni pairs at 5.07 Å and half at 5.77 Å", "energy_meV_per_magnetic_atom": 8.8}]}, "structure": {"cell": {"a": 5.107, "c": 10.032}, "sites": [["Bi", "2b", 0, 0, 0], ["Ni", "2c", "1/3", "2/3", 0.25], ["Te", "2d", "2/3", "1/3", 0.25], ["O", "12i", 0.0025, 0.3713, 0.6429]], "relaxed_in": "r²SCAN", "starting_structure": "a calculated one from the Alexandria database"}, "ground_state": {"method": "r²SCAN", "program": "dft", "energy_above_hull_meV_per_atom": 0}, "notes_on_the_results": {"notes": ["By their coarse meshes of k-points, the list's energies can be several meV off.", "The runs in the list of orders had another structure, spin state or filling of the orbitals than the ground state, so their energies don't measure the coupling of its spins.", "In r²SCAN+U the crystal comes out ferromagnetic instead.", "The magnetic order is undecided, since the lowest states are too close to rank with confidence. One of them has a net moment of 1.0 μB per formula unit, and the values are for another. Spins are parallel out to 5.11 Å, and opposed in all of the Ni–Ni pairs at 5.82 Å and in all at 7.74 Å. The spins form alternating (001) layers, 5.0 Å apart.", "This is the lowest state found from 15 collinear starts. The list's distances and energies, per Ni, are from rougher runs with fewer k-points, on one structure close to the final one. With the two compared states relaxed and with the full k-points, this state lies 0.3 meV per Ni below parallel spins. The gap depends on the order: in r²SCAN and on the same k-points, another state, with a net moment of 1.0 μB per formula unit, has a gap that is 0.50 eV narrower. The list leaves out further states, from +9.1 up.", "Parallel spins gain 72 meV per Ni on leaving the crystal's symmetry, under which the electrons share a degenerate level's orbitals equally. That comes from filling some of those orbitals rather than others, together with the distortion, and mostly from the filling if the atoms hardly move. The comparison of the orders allows for it.", "A distortion to a lower symmetry strains the crystal by up to 2.1% and shifts atoms by up to 0.08 Å, which is averaged out in the structure that is given. Before that averaging, Ni has 6 O (2 at 1.89, 2 at 1.91 and 2 at 2.06 Å).", "Without a U, the gap in r²SCAN of a compound with moments on an open d shell can be several times too narrow."]}}